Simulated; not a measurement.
{"step": "MoO2(acac)2* + H* → MoO2(acac)* + Hacac*", "abbreviations": {"Hacac": "acetylacetone (enol), C5H8O2", "acac": "acetylacetonate, C5H7O2"}, "face": "Mo(110)", "about": "Part of a network of reactions for the thermal atomic layer deposition of Mo on itself. The slab was cut from the crystal at rev-vdW-DF2's lattice (a = 3.149 Å), and is 6.7 Å thick, with its lowest 50% of atoms held. In rev-vdW-DF2's tests of this slab with Cl, CO and an adatom, a finer k-mesh than the energies' moved an energy of adsorption by up to 0.03 eV (1.5%), a wider cell (where the site was the same) by 0.02 eV (0.8%), and more held layers by 0.02 eV (0.9%), where the percentages are of those energies' mean size. ", "method": "Plane-wave PAW DFT in our DFT code. rev-vdW-DF2 made the structures and vibrations, from starts that learned potentials proposed, and r²SCAN+rVV10, optB88-vdW and RPBE are single points on those structures. optB88-vdW is close kin to rev-vdW-DF2, so their agreement shows little, and RPBE has no dispersion, so it binds large fragments too weakly. A star marks what is adsorbed. Each fragment is alone in its cell on a clean face, where a film that grows is crowded and rough. Energies are electronic, with no zero-point energy unless they say so. The slab is Mo100, with its lowest 50 atoms held, in a cell of 1.75 nm² by 27.5 Å, with a dipole correction. Its k-mesh is 2×2 shifted for structures and 3×3 for energies, which are extrapolated from a Gaussian smearing of 0.2 eV. Each energy had a search for lower electronic states. rev-vdW-DF2's also tested for a magnet, and the other methods have spin only where it found one. Wavenumbers are with the slab held still, so by the reduced mass the stretch of a bond to one of its atoms is too low, by up to about half where that atom is much the lighter. Reactants and products are each at their lowest found, and apart, from runs that aren't among those timed here. For a metal complex that any cycle doses, a whole silane, H2, O2, O3 and N2O, that is only among the forms in which it lands from the gas. Atoms count as bonded within 1.22 times the sum of their covalent radii plus 0.1 Å, and hollows of different stacking aren't told apart.", "search": "The learned potential PET-MAD began 32 scans, and refined the lowest. Another learned potential climbed from 32 copies of the lowest tops. DFT tried 2 of the lowest paths, and a lower one may exist. Moves between sites and conformers are taken to be faster than the step. One calculator jumped between all these structures, which is the likely cause of any warning on its trajectory's energy.", "known_errors": ["Against 15 barriers of small molecules on Ru, Rh, Ir and NiAl, derived from measurements (three are those of functionals that match molecular beams, one of them RPBE), the mean absolute error was 0.41 eV (46% of the mean size) in rev-vdW-DF2, 0.50 (55%) in r²SCAN+rVV10, 0.35 (39%) in optB88-vdW and 0.16 (18%) in RPBE. On average rev-vdW-DF2 put the 7 from the gas 0.56 eV (77%) too low, the 5 splittings on the surface 0.29 eV (31%) too low and the 3 recombinations 0.28 eV (22%) too high. In rev-vdW-DF2, 29 differences between them of over 0.2 eV (0.87 on average) were 58% off, and 86% had the right sign. So rev-vdW-DF2 missed our pass mark (0.2 eV and 25%, with differences under 50% off and 85% right in sign). RPBE met it. Trends between faces are barely tested. No measured case had a halogen, a precursor or a large ligand, or was on Mo or a silicide.", "In all 26 whole reactions that were checked against tabulated enthalpies (of metal halides, carbonyls and RuO₄), all four methods put the way from the gaseous precursor to the film too far uphill, by a mean 1.6 to 1.9 eV a molecule (47% to 57% of the mean size). Their spread doesn't show this error, and how it's shared among the steps is unknown.", "A random 162 steps were searched again on PET-MAD alone, about three times as hard and from another seed. In rev-vdW-DF2 its top was over 0.1 eV lower (about 14% of a typical barrier) in 24, and that much higher in 11. Only 10 of the lower ones were converged saddles that lead to the products, and those were at most 0.5 eV lower.", "As a test of the program alone, VASP made r²SCAN+rVV10 single points on the same structures for 1099 steps of smaller fragments without spin. Its barriers differed from our DFT code's by a mean 0.004 eV (0.6% of their mean size), and by at most 0.03."], "outcome": "The top is a saddle that was converged on DFT's forces, with a negative curvature along its mode. DFT relaxations from its two sides gave the structures before and after it. Those could stop at 0.05 eV/Å, so either may be a shelf and no true minimum. It's the highest point of a path of several stages, not all of which DFT followed.", "top_above_the_reactants_eV": {"rev-vdW-DF2": 1.73, "r²SCAN+rVV10": 1.86, "optB88-vdW": 1.8, "RPBE": 1.97, "range": "0.24 eV, 13% of their mean size (0.13 eV without RPBE)"}, "reaction_energy_eV": {"rev-vdW-DF2": -0.34, "r²SCAN+rVV10": -0.42, "optB88-vdW": 0.03, "RPBE": 0.77, "range": "1.19 eV, 305% of their mean size (0.45 eV without RPBE)", "signs": "differ, but only by RPBE's"}, "rates": {"about": "By transition-state theory, at kT/h over the highest in free energy of the top and the two sides, with no tunnelling, diffusion or count of equivalent paths. Where two fragments meet, a constant is per site, and is to be multiplied by both coverages. The adsorbate's atoms vibrate harmonically on a rigid slab, with imaginary modes and those under 50 cm⁻¹ raised to that, which understates the entropy of what is loosely bound.", "°C": [200, 300, 400], "forward": {"rev-vdW-DF2_zero_point_change_to_the_top_eV": -0.08, "rev-vdW-DF2_prefactor_over_the_top_at_300_°C_per_s": "4.9e+12", "log10_rate_constant_per_s": {"rev-vdW-DF2": [-5.1, -1.9, 0.4], "r²SCAN+rVV10": [-6.4, -3.0, -0.6], "optB88-vdW": [-5.7, -2.4, -0.1], "RPBE": [-7.6, -4.0, -1.4], "range": [2.5, 2.1, 1.8], "range_without_RPBE": [1.3, 1.1, 1.0]}}, "backward": {"rev-vdW-DF2_zero_point_change_to_the_top_eV": -0.05, "rev-vdW-DF2_prefactor_over_the_top_at_300_°C_per_s": "2.2e+15", "log10_rate_constant_per_s": {"rev-vdW-DF2": [-6.3, -2.4, 0.3], "r²SCAN+rVV10": [-8.5, -4.2, -1.2], "optB88-vdW": [-3.1, 0.3, 2.6], "RPBE": [2.9, 5.2, 6.8], "range": [11.4, 9.4, 8.0], "range_without_RPBE": [5.4, 4.5, 3.8]}}}, "in_rev-vdW-DF2": {"apart": {"MoO2(acac)2*": "Mo to 4 Mo; C to 1 Mo (×2); C to 3 Mo; H to 1 Mo; O to 1 Mo; O to 3 Mo (×2)", "H*": "H to 3 Mo", "MoO2(acac)*": "Mo to 4 Mo; H to 1 Mo (×2); C to 2 Mo (×2); O to 1 Mo (×2); C to 1 Mo (×2); O to 3 Mo (×2)", "Hacac*": "H to 1 Mo (×2); C to 2 Mo (×2); O to 1 Mo (×2); C to 1 Mo (×2)"}, "along_the_path": {"before": {"eV_against_the_top_on_the_structures_mesh": -1.59, "parting_Mo1–O21_Å": 2.1, "forming_O21–H32_Å": 2.51, "bonded": "Mo to 4 Mo; O to 1 Mo (×2); C to 1 Mo (×3); O to 3 Mo (×3); H to 3 Mo"}, "top": {"eV_against_the_top_on_the_structures_mesh": 0.0, "parting_Mo1–O21_Å": 2.47, "forming_O21–H32_Å": 1.25, "bonded": "Mo to 4 Mo; O to 1 Mo (×2); C to 1 Mo (×2); C to 2 Mo; O to 3 Mo (×3); H to 1 Mo"}, "after": {"eV_against_the_top_on_the_structures_mesh": -0.85, "parting_Mo1–O21_Å": 2.26, "forming_O21–H32_Å": 0.98, "bonded": "Mo to 4 Mo; O to 1 Mo; C to 1 Mo (×2); C to 2 Mo; O to 3 Mo (×3)"}}, "at_the_top": {"bonds_to_the_slab_Å": {"Mo1–Mo(s)": [2.51, 2.59, 2.68, 2.99], "O15–Mo(s)": [2.29], "C20–Mo(s)": [2.25], "O21–Mo(s)": [2.37], "C22–Mo(s)": [2.57, 2.67], "C24–Mo(s)": [2.19], "O29–Mo(s)": [2.12, 2.15, 2.37], "O30–Mo(s)": [2.1, 2.12, 2.19], "O31–Mo(s)": [2.12, 2.13, 2.19], "H32–Mo(s)": [2.04]}, "own_bonds_Å": {"C2–C6": 1.5, "Mo1–O7": 2.08, "C6–O7": 1.29, "C6–C8": 1.41, "C8–C10": 1.4, "C10–C11": 1.49, "Mo1–O15": 2.08, "C10–O15": 1.31, "C16–C20": 1.51, "Mo1–O21": 2.47, "C20–O21": 1.45, "C20–C22": 1.44, "C22–C24": 1.43, "C24–C25": 1.5, "C24–O29": 1.41, "Mo1–O30": 2.1, "Mo1–O31": 2.14, "O21–H32": 1.25}, "bader_charge_e": -3.03, "bader_charges_e": {"Mo1": 1.32, "C2": 0.02, "C6": 0.75, "O7": -1.13, "C8": -0.04, "C10": 0.66, "C11": -0.0, "O15": -1.16, "C16": 0.04, "C20": 0.23, "O21": -1.03, "C22": -0.15, "C24": 0.29, "C25": 0.04, "O29": -1.09, "O30": -1.09, "O31": -1.11}, "work_function_eV": {"clean": 4.84, "with_it": 3.74}, "d_band_centre_of_the_bonded_atoms_when_clean_eV": -0.2, "largest_move_of_a_slab_atom_Å": 0.25, "wavenumbers_cm-1": "1367i 27 51 64 102 103 108 124 129 134 145 149 156 179 185 191 198 226 234 236 241 251 254 275 286 303 313 325 362 366 390 424 430 436 442 456 463 468 516 529 568 624 633 653 695 778 780 809 847 919 925 936 985 997 1004 1007 1011 1012 1012 1045 1127 1162 1177 1228 1264 1271 1340 1344 1345 1348 1350 1399 1405 1408 1411 1418 1419 1423 1428 1443 1473 1523 2868 2887 2888 2909 2943 2951 2972 3006 3010 3014 3032 3039 3051 3111", "structure_Å": "Mo1 0.00 0.00 1.91; C2 -0.02 0.04 6.31; H3 0.33 -0.64 7.10; H4 -1.10 0.19 6.41; H5 0.45 1.02 6.44; C6 0.29 -0.48 4.93; O7 -0.07 0.29 3.97; C8 0.95 -1.72 4.77; H9 1.24 -2.24 5.68; C10 1.33 -2.28 3.56; C11 2.18 -3.50 3.48; H12 1.68 -4.28 2.86; H13 3.13 -3.26 2.95; H14 2.41 -3.92 4.46; O15 0.96 -1.77 2.41; C16 -4.48 -0.79 3.35; H17 -5.47 -1.28 3.37; H18 -4.63 0.27 3.11; H19 -4.03 -0.86 4.36; C20 -3.59 -1.46 2.33; O21 -2.35 -0.74 2.15; C22 -3.52 -2.90 2.33; H23 -4.38 -3.38 2.80; C24 -2.39 -3.77 2.17; C25 -2.05 -4.84 3.17; H26 -1.62 -4.39 4.08; H27 -2.96 -5.39 3.45; H28 -1.33 -5.55 2.74; O29 -1.29 -3.18 1.51; O30 2.00 0.40 1.40; O31 -0.53 2.00 1.40; H32 -2.87 0.20 1.53; Mo(s) -1.24 -1.49 0.19; Mo(s) -1.97 1.25 0.03; Mo(s) 1.55 -1.40 0.23; Mo(s) 0.79 1.27 -0.10; Mo(s) -4.02 -1.47 0.13; Mo(s) -2.98 -4.02 0.08; Mo(s) -0.12 -4.06 -0.02; Mo(s) 3.47 1.11 0.08; Mo(s) -0.24 3.73 0.08"}}, "notes": ["Whatever has over nine atoms other than H is in a wider cell than the rest. Each energy is taken against its own cell's clean slab."], "run_times": ["a search for a fragment's poses with the learned potential PET-MAD (131 atoms): 2,301 s on 16 vCPUs (AMD EPYC).", "a search for a step's saddles with the learned potential PET-MAD (132 atoms): 3,045 s on 16 vCPUs (AMD EPYC).", "rev-vdW-DF2 search for a saddle and its ends in our DFT code, with the learned potential PET-MAD choosing the steps, 2 runs (132 atoms): 1,650 to 4,359 s each on 16 vCPUs (AMD EPYC).", "rev-vdW-DF2 relaxation of a slab in our DFT code (100 atoms): 112 s on 16 vCPUs (AMD EPYC).", "rev-vdW-DF2 single point on a slab in our DFT code, with a search for lower electronic states, 2 runs (100 atoms): 46 to 698 s each on 16 vCPUs (AMD EPYC).", "r²SCAN+rVV10 single point on a slab in our DFT code, with a search for lower electronic states, 2 runs (100 to 132 atoms): 342 to 447 s each on 16 vCPUs (AMD EPYC).", "optB88-vdW single point on a slab in our DFT code, with a search for lower electronic states, 2 runs (100 to 132 atoms): 82 to 573 s each on 16 vCPUs (AMD EPYC, Intel Xeon).", "RPBE single point on a slab in our DFT code, with a search for lower electronic states, 2 runs (100 to 132 atoms): 78 to 108 s each on 16 vCPUs (AMD EPYC).", "searches for saddles and their ends with a learned potential, and not DFT (132 atoms): 28 s on one shared H100.", "a run of our DFT code that needed more memory (132 atoms): 594 s on 16 vCPUs (Intel Xeon).", "rev-vdW-DF2 single point on a slab in our DFT code, with a search for lower electronic states (132 atoms): 405 s on 32 vCPUs (AMD EPYC).", "rev-vdW-DF2 force constants of an adsorbate by finite differences in our DFT code, 6 runs (132 atoms): 1,296 to 3,986 s each on 16 vCPUs (AMD EPYC, Intel Xeon)."]}